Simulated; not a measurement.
{"material": "amorphous Al₄₆La₃₀Hf₂₄ oxynitride with 30% N", "family": "amorphous high-κ oxides", "design": {"base": "Al", "second": "Hf", "second_percent": 24, "third": "La", "third_percent": 30, "fourth": null, "fourth_percent": 0, "nitrogen": 30}, "nominal_atomic_percent": {"Al": 19.1, "Hf": 9.96, "La": 12.45, "N": 17.55, "O": 40.94}, "method": "One cell of this glass, which learned potentials quenched from the melt and DFT then relaxed. One cell's values scatter about the glass's. Springs kept the hot anions from pairing. So fast a quench leaves more disorder than a real glass has, and the composition may really crystallise or unmix. VASP then calculated the cells in r²SCAN+rVV10 at one k-point, without spin. A cell counts as relaxed if no force is over 0.15 eV/Å. A learned potential proposes how the ions follow a strain or a field, and directions in which it slides are pinned. That can leave one cell's modulus a fifth too high. The moduli are Voigt's averages, an upper bound. Neighbours are counted within 1.32 times the cation's usual distance to its three nearest anions, and their means are over the cations. The mean bond length averages each kind of bond's median. The formation energy is from the elements' crystals and molecules, whose runs had their own cutoff and k-meshes, with no correction. The electrons' responses are plain r²SCAN's. The spectrum is of independent electrons on a finer mesh, with the empty bands raised by HSE06's shift. Tauc's line is fitted where α is 30,000 to 200,000 per cm, and no gap is given where it ends well below the cells' lowest transitions. The index is at 633 nm, from ε∞ in a finite field, with that spectrum's dispersion.", "check_against_measurements": {"summary": "Against measurements on dense films and bulk glasses of oxides and oxynitrides, this method's mean error, and its root-mean-square error in a change, were: density 1% low and 5% (45 cases); Young's modulus 18% low and 21% (29 cases); index 1% high and 3% (34 cases); dielectric constant κ 3% low and 37% (76 cases); Tauc gap 13% low and 23% (31 cases, and 1 with no value). Over amorphous materials of all sorts, they were 1% high and 2% for 50 bond lengths, and 1% high and 13% for 53 coordination numbers. No formation energy or thermal conductivity was compared.", "properties": {"density": {"bar": "met", "least_change_taken_as_resolved": "12%"}, "Young's modulus": {"bar": "missed, with an error in a change of 21% (23% among films), against a bar of 11% and 64% for predicting no change", "least_change_taken_as_resolved": "26%"}, "refractive index": {"bar": "missed, with an error in a change of 4.1% among films, against a bar of 3.5% and 19% for predicting no change", "least_change_taken_as_resolved": "7%"}, "dielectric constant κ": {"bar": "missed, with an error in a change of 37% (45% among films), against a bar of 15% and 90% for predicting no change", "least_change_taken_as_resolved": "57%"}, "Tauc gap": {"bar": "missed, with an error in a change of 23%, against a bar of 9% and 39% for predicting no change", "least_change_taken_as_resolved": "26%"}, "mean bond length": {"bar": "missed, with an error in a change of 2.7% among films, against a bar of 2% and 22% for predicting no change", "least_change_taken_as_resolved": "4%"}, "mean coordination number": {"bar": "missed, with an error in a change of 13% (15% among films), against a bar of 10% and 69% for predicting no change", "least_change_taken_as_resolved": "17%"}}}, "known_limit": "In the comparison with measurements, five of nine films with much La or Zr had a calculated κ of 1.6 to 1.8 times the measured one, though two of LaLuO₃ had a third too little. So a rise in κ that comes from adding either may not be real.", "atoms_in_the_cell": {"Al": 20, "Hf": 10, "La": 12, "N": 18, "O": 41}, "density_g_per_cm3": 5.875, "youngs_modulus_gpa": 125.394, "mean_coordination": 5.286, "mean_bond_length_angstrom": 2.169, "formation_energy_ev_per_atom": -2.85, "bulk_modulus_gpa": 116.544, "shear_modulus_gpa": 47.473, "failures": [], "structure_from_the_learned_potential": {"cubic_cell_side_angstrom": 11.153, "positions_angstrom": {"Al": [[6.585, 8.568, 4.504], [5.769, 2.361, 7.775], [0.73, 2.352, 9.07], [3.16, 1.073, 8.654], [11.063, 4.605, 6.761], [4.563, 1.358, 5.506], [6.966, 5.73, 3.667], [0.847, 10.848, 2.194], [5.654, 8.981, 1.298], [8.928, 6.078, 8.048], [8.332, 6.162, 0.683], [10.982, 10.619, 10.839], [3.344, 0.116, 0.542], [7.176, 8.723, 7.849], [2.817, 1.782, 3.096], [9.528, 7.116, 5.144], [8.187, 9.298, 10.88], [4.262, 7.416, 3.711], [4.689, 10.708, 3.588], [10.668, 7.403, 10.754]], "Hf": [[7.126, 3.435, 9.981], [1.548, 4.366, 1.007], [9.688, 1.845, 1.291], [6.086, 7.024, 9.719], [7.559, 2.138, 4.613], [9.184, 10.419, 5.801], [10.094, 4.283, 10.06], [1.048, 9.809, 8.258], [3.979, 7.763, 7.105], [1.24, 7.142, 2.613]], "La": [[6.333, 5.322, 6.386], [9.035, 0.98, 8.526], [1.613, 9.581, 5.011], [2.665, 4.855, 4.953], [5.488, 10.654, 9.222], [2.933, 7.826, 11.008], [9.312, 8.995, 2.701], [3.09, 4.73, 8.787], [10.007, 4.575, 3.334], [5.003, 5.055, 1.422], [6.23, 1.146, 1.452], [0.544, 1.67, 5.635]], "N": [[1.358, 0.703, 3.605], [0.875, 3.653, 10.312], [9.778, 5.866, 6.451], [6.798, 1.604, 9.029], [7.286, 6.887, 7.899], [5.11, 5.688, 3.716], [0.123, 10.711, 6.739], [8.978, 2.58, 10.671], [5.306, 9.015, 3.123], [9.132, 1.351, 5.523], [9.071, 7.856, 0.489], [7.76, 7.141, 4.521], [0.901, 6.779, 0.653], [6.885, 8.873, 9.723], [3.999, 0.611, 2.199], [10.362, 11.084, 1.398], [4.143, 7.046, 9.056], [8.115, 10.17, 7.394]], "O": [[0.333, 0.652, 9.529], [2.061, 8.472, 7.159], [11.079, 3.057, 1.889], [7.787, 9.909, 4.363], [1.686, 10.68, 0.597], [7.184, 9.951, 1.114], [0.716, 9.154, 2.804], [10.434, 6.821, 3.527], [6.046, 2.554, 6.046], [8.466, 4.423, 8.671], [4.478, 9.891, 0.255], [8.176, 2.007, 2.615], [2.822, 10.531, 8.648], [7.653, 4.181, 4.462], [7.088, 5.518, 10.675], [10.715, 3.123, 7.921], [5.163, 7.854, 5.388], [4.445, 1.238, 7.411], [0.246, 3.886, 5.152], [3.243, 7.315, 2.111], [5.468, 7.386, 0.56], [3.141, 5.217, 0.012], [6.044, 3.122, 0.5], [3.782, 1.166, 10.311], [1.292, 5.165, 2.954], [2.864, 3.217, 2.003], [10.189, 8.775, 5.113], [5.419, 9.131, 7.52], [9.265, 10.504, 10.203], [7.57, 5.535, 2.09], [1.554, 5.072, 7.14], [5.884, 0.93, 4.079], [4.089, 5.734, 6.674], [0.298, 8.97, 10.035], [2.578, 7.372, 4.521], [3.354, 2.442, 4.744], [3.835, 10.874, 5.117], [5.53, 3.963, 8.488], [10.145, 6.342, 9.373], [2.134, 2.295, 8.053], [9.764, 5.126, 0.662]]}}, "structure_relaxed_by_dft": {"cubic_cell_side_angstrom": 11.146, "positions_angstrom": {"Al": [[6.567, 8.576, 4.498], [5.766, 2.348, 7.785], [0.736, 2.345, 9.061], [3.154, 1.069, 8.65], [11.035, 4.608, 6.752], [4.569, 1.362, 5.513], [6.96, 5.733, 3.672], [0.842, 10.85, 2.191], [5.642, 8.983, 1.288], [8.911, 6.073, 8.051], [8.339, 6.14, 0.688], [10.986, 10.607, 10.83], [3.339, 0.134, 0.542], [7.18, 8.712, 7.844], [2.817, 1.808, 3.092], [9.517, 7.118, 5.139], [8.187, 9.295, 10.861], [4.253, 7.415, 3.698], [4.678, 10.71, 3.591], [10.672, 7.389, 10.747]], "Hf": [[7.122, 3.416, 9.994], [1.537, 4.393, 0.998], [9.694, 1.835, 1.29], [6.087, 7.006, 9.726], [7.558, 2.143, 4.635], [9.196, 10.414, 5.785], [10.092, 4.271, 10.038], [1.039, 9.822, 8.257], [3.978, 7.766, 7.088], [1.226, 7.136, 2.615]], "La": [[6.332, 5.291, 6.386], [9.032, 0.983, 8.494], [1.611, 9.567, 5.0], [2.66, 4.855, 4.924], [5.458, 10.629, 9.208], [2.927, 7.814, 10.994], [9.297, 8.992, 2.685], [3.096, 4.724, 8.758], [9.973, 4.568, 3.309], [4.982, 5.046, 1.422], [6.25, 1.135, 1.488], [0.589, 1.698, 5.635]], "N": [[1.357, 0.717, 3.596], [0.882, 3.634, 10.315], [9.771, 5.889, 6.46], [6.792, 1.58, 9.04], [7.267, 6.874, 7.901], [5.108, 5.684, 3.71], [0.153, 10.708, 6.702], [8.961, 2.573, 10.662], [5.296, 9.024, 3.11], [9.124, 1.368, 5.582], [9.067, 7.843, 0.477], [7.744, 7.148, 4.533], [0.904, 6.733, 0.65], [6.875, 8.868, 9.713], [3.996, 0.626, 2.203], [10.341, 11.056, 1.398], [4.148, 7.062, 9.045], [8.173, 10.126, 7.399]], "O": [[0.346, 0.632, 9.499], [2.063, 8.485, 7.158], [11.085, 3.046, 1.881], [7.776, 9.912, 4.361], [1.676, 10.694, 0.592], [7.179, 9.942, 1.1], [0.719, 9.151, 2.788], [10.407, 6.821, 3.505], [6.043, 2.57, 6.059], [8.445, 4.414, 8.666], [4.46, 9.893, 0.257], [8.221, 2.025, 2.648], [2.835, 10.513, 8.648], [7.649, 4.185, 4.477], [7.082, 5.497, 10.689], [10.704, 3.146, 7.947], [5.128, 7.865, 5.353], [4.439, 1.237, 7.403], [0.203, 3.888, 5.144], [3.243, 7.297, 2.104], [5.476, 7.383, 0.562], [3.145, 5.209, 11.13], [6.049, 3.104, 0.53], [3.768, 1.177, 10.302], [1.267, 5.164, 2.955], [2.876, 3.269, 2.037], [10.197, 8.765, 5.091], [5.436, 9.129, 7.481], [9.273, 10.495, 10.189], [7.6, 5.53, 2.113], [1.547, 5.04, 7.118], [5.875, 0.947, 4.096], [4.081, 5.735, 6.663], [0.317, 8.949, 10.035], [2.558, 7.359, 4.496], [3.351, 2.45, 4.754], [3.82, 10.879, 5.118], [5.513, 3.948, 8.499], [10.136, 6.325, 9.373], [2.12, 2.274, 8.02], [9.77, 5.102, 0.666]]}}, "run_times": ["melt and quench on the learned potential PET-MAD-S 1.6 (with VASP's single points, to correct its pressure), 6 runs (99 to 101 atoms): 7,555 to 8,384 s each on 4 vCPUs (AMD EPYC).", "r²SCAN+rVV10 relaxation in VASP, 6 runs (99 to 101 atoms): 664 to 12,706 s each on 16 vCPUs (AMD EPYC).", "r²SCAN response to a field in VASP, 4 runs (99 to 101 atoms): 1,410 to 3,470 s each on 16 vCPUs (AMD EPYC, Intel Xeon).", "r²SCAN+rVV10 force constants in VASP, 4 runs (99 to 101 atoms): 741 to 1,244 s each on 16 vCPUs (AMD EPYC, Intel Xeon).", "r²SCAN+rVV10 elastic constants in VASP, 6 runs (99 to 101 atoms): 1,172 to 1,891 s each on 16 vCPUs (AMD EPYC, Intel Xeon).", "HSE06 levels in VASP, 4 runs (99 to 101 atoms): 174 to 537 s each on 16 vCPUs (AMD EPYC, Intel Xeon).", "r²SCAN optical spectrum in VASP, 4 runs (99 to 101 atoms): 620 to 1,309 s each on 16 vCPUs (AMD EPYC, Intel Xeon)."]}